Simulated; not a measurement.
{"layers_of": "P", "formula": "P", "series": "Only the coverage changes.", "face": "Ni₂Al₃(10-11)", "about": "Part of a network of reactions for the thermal atomic layer deposition of Ni2Al3 on itself. The slab was cut from the crystal at rev-vdW-DF2's lattice (a = 4.023, c = 4.895 Å), and is 8.5 Å thick, with its lowest 56% of atoms held and Al outermost. In rev-vdW-DF2 it had the lowest surface energy of 27 endings of 9 low-index faces that aren't polar, each in its smallest cell, at chemical potentials midway between those of the film's equilibria with its two neighbouring solids. In rev-vdW-DF2's tests of this slab with Cl, CO and an adatom, a finer k-mesh than the energies' moved an energy of adsorption by up to 0.01 eV (0.9%), a wider cell (where the site was the same) by 0.01 eV (0.9%), and more held layers by 0.04 eV (2.9%), where the percentages are of those energies' mean size.", "method": "Plane-wave PAW DFT in our DFT code. rev-vdW-DF2 made the structures and vibrations, from starts that learned potentials proposed, and r²SCAN+rVV10, optB88-vdW and RPBE are single points on those structures. optB88-vdW is close kin to rev-vdW-DF2, so their agreement shows little. RPBE has no dispersion, so it binds large fragments too weakly, to the slab and to each other. A star marks what is adsorbed. Energies are electronic, with no zero-point energy unless they say so. PET-MAD ran with D3 dispersion. The slab is Al60Ni30, with its lowest 50 atoms held, in a cell of 1.21 nm² by 25 Å, with a dipole correction. Its k-mesh is 2×2 shifted for structures and 3×3 for energies, which are extrapolated from a Gaussian smearing of 0.2 eV. Each energy had a search for lower electronic states. rev-vdW-DF2's also tested for a magnet, and the other methods have spin only where it found one. Each layer is the lowest that was found with every copy whole and touching the slab, and with no atom of the slab over about 1.8 Å from its site. It has to repeat with the cell, so an order that doesn't fit is missed. Copies may not come within bonding distance, of about 1.25 single bonds, except by metal, Si or B atoms, or as bare P. Nothing here tests a layer against breaking up, or against a compound of the film.", "known_errors": ["Against 9 binding energies of H, O and small molecules on Ru, Rh and Ir, derived from measurements, the mean absolute error was 0.33 eV (29% of the mean size) in rev-vdW-DF2, 0.49 (43%) in r²SCAN+rVV10, 0.33 (29%) in optB88-vdW and 0.29 (25%) in RPBE. In rev-vdW-DF2, all of them were too strong. RPBE's error is mostly that of NH₃ and two alkanes, which it binds too weakly or not at all. In rev-vdW-DF2, 7 differences between them of over 0.2 eV (0.61 on average) were 25% off, and 100% had the right sign. So rev-vdW-DF2 missed our pass mark (0.2 eV and 25%, with differences under 50% off and 85% right in sign). Trends between faces are barely tested. No measured case had a halogen, a precursor or a large ligand, or was on Mo or a compound.", "Against the 7 densest layers seen in vacuum on Ru and Rh, the mean absolute error was 0.10 of a layer (17% of the mean size) in rev-vdW-DF2, 0.14 (23%) in r²SCAN+rVV10, 0.10 (17%) in optB88-vdW and 0.08 (14%) in RPBE. Ours end where one more molecule binds by under 30 kT, partly at assumed temperatures, and Cl's and Br's were 56% and 31% too dense in rev-vdW-DF2, though slow sticking may limit the measured ones. Against 2 measured falls of binding with coverage on Ru, the mean absolute error was 0.18 eV (41% of the mean size) in rev-vdW-DF2, 0.15 (34%) in r²SCAN+rVV10, 0.18 (40%) in optB88-vdW and 0.07 (16%) in RPBE. So rev-vdW-DF2 met our pass mark (20% in the layers, and 0.2 eV and 50% in the falls). No measured case was of a large ligand, or on Mo or a compound.", "For 42 random fragments and faces, a search twice as long from another seed differed by 0.010 eV a copy on average over 216 counts (4% of their mean change with coverage), and 0.24 at worst, where no atom of the slab had moved by over 0.8 Å. Where one had, it was 0.037 eV a copy on average over 69 counts (11% of their mean change with coverage), and 0.23 at worst.", "In 54 random cases with no spin in the narrower cells, VASP's r²SCAN+rVV10 gave the changes in a copy's mean energy with coverage within 0.011 eV of this program's on average (2.4% of their mean size), and 0.05 eV at worst."], "search": "At each count the learned potential PET-MAD began 64 to 96 relaxations, of ordered and random arrangements and of changes to the lowest. Another learned potential also ranked the lowest, with short anneals. DFT relaxed up to 4 of each count, and a lower one may exist.", "reaction": "PH3(g) → P* + 1.5 H2(g)", "how_to_read": "A further copy's energy is the mean for those added since the row before. Structures have z from the clean slab's highest atom. Only the last listed copy vibrates, with everything else still, and it needn't be a typical one.", "clean_face_in_rev-vdW-DF2": {"sides_Å": [[11.72, 0.0], [-5.55, 10.32]], "repeats_of_its_smallest_cell": 5, "work_function_eV": 3.87, "highest_atoms_Å": "Ni -1.27 9.65 -1.27; Ni 0.83 1.39 -1.27; Ni 2.19 7.58 -1.27; Ni 5.64 5.52 -1.28; Ni 9.09 3.45 -1.27; Ni 6.43 2.92 -1.21; Ni 2.98 4.98 -1.21; Ni 9.88 0.86 -1.21; Ni -3.93 9.11 -1.21; Ni -0.48 7.05 -1.21; Al 5.34 1.11 0.00; Al 1.90 3.17 0.00; Al 3.25 9.36 0.00; Al 6.70 7.30 0.00; Al -1.56 5.23 0.00; Al 7.98 1.59 -0.06; Al 4.53 3.67 -0.06; Al 5.88 9.85 -0.06; Al -2.38 7.78 -0.06; Al 1.07 5.72 -0.06; Al 0.63 8.89 -0.01; Al 2.72 0.63 0.00; Al 4.08 6.82 0.00; Al 7.53 4.76 -0.01; Al -0.73 2.70 -0.01"}, "layers": [{"copies": 1, "per_nm²": 0.8, "each_further_copy_eV": {"rev-vdW-DF2": -2.06, "r²SCAN+rVV10": -2.25, "optB88-vdW": -2.07, "RPBE": -1.81, "range": "0.44 eV, 21% of their mean size (0.19 eV without RPBE)", "signs": "agree"}, "in_rev-vdW-DF2": {"copies_by_their_bonds": {"P to 4 Al": 1}, "bonds_to_the_slab_Å": {"P–Al": "2.41 to 2.49"}, "mean_bader_charge_e": -2.04, "work_function_eV": 4.08, "largest_move_of_a_slab_atom_Å": 0.16, "the_last_copy's_wavenumbers_cm-1": "200 232 282", "structure_Å": "P 7.08 0.08 1.52"}}, {"copies": 3, "per_nm²": 2.5, "each_further_copy_eV": {"rev-vdW-DF2": -2.01, "r²SCAN+rVV10": -2.2, "optB88-vdW": -2.03, "RPBE": -1.75, "range": "0.45 eV, 23% of their mean size (0.19 eV without RPBE)", "signs": "agree"}, "mean_of_all_copies_eV": {"rev-vdW-DF2": -2.03, "r²SCAN+rVV10": -2.22, "optB88-vdW": -2.04, "RPBE": -1.77}, "in_rev-vdW-DF2": {"copies_by_their_bonds": {"P to 4 Al": 3}, "bonds_to_the_slab_Å": {"P–Al": "2.40 to 2.51"}, "to_the_nearest_other_copy_Å": "4.10 to 6.35", "mean_bader_charge_e": -2.02, "work_function_eV": 4.51, "largest_move_of_a_slab_atom_Å": 0.16, "the_last_copy's_wavenumbers_cm-1": "205 232 281", "structure_Å": "P 7.11 0.06 1.51; P -3.28 6.28 1.51; P 3.59 2.17 1.51"}}, {"copies": 5, "per_nm²": 4.1, "each_further_copy_eV": {"rev-vdW-DF2": -1.87, "r²SCAN+rVV10": -2.06, "optB88-vdW": -1.88, "RPBE": -1.59, "range": "0.47 eV, 25% of their mean size (0.19 eV without RPBE)", "signs": "agree"}, "mean_of_all_copies_eV": {"rev-vdW-DF2": -1.96, "r²SCAN+rVV10": -2.15, "optB88-vdW": -1.98, "RPBE": -1.7}, "in_rev-vdW-DF2": {"copies_by_their_bonds": {"P to 4 Al": 5}, "bonds_to_the_slab_Å": {"P–Al": "2.41 to 2.49"}, "to_the_nearest_other_copy_Å": "4.02", "mean_bader_charge_e": -1.99, "work_function_eV": 4.9, "largest_move_of_a_slab_atom_Å": 0.16, "the_last_copy's_wavenumbers_cm-1": "214 230 282", "structure_Å": "P 7.08 0.08 1.52; P -3.28 6.27 1.52; P 3.63 2.15 1.52; P 4.98 8.34 1.52; P 0.17 4.21 1.52"}}, {"copies": 6, "per_nm²": 5.0, "each_further_copy_eV": {"rev-vdW-DF2": -0.19, "r²SCAN+rVV10": -0.07, "optB88-vdW": -0.18, "RPBE": 0.2, "range": "0.39 eV, 244% of their mean size (0.12 eV without RPBE)", "signs": "differ, but only by RPBE's"}, "mean_of_all_copies_eV": {"rev-vdW-DF2": -1.67, "r²SCAN+rVV10": -1.81, "optB88-vdW": -1.68, "RPBE": -1.38}, "in_rev-vdW-DF2": {"copies_by_their_bonds": {"P to 4 Al": 5, "P to 4 Al and 1 Ni": 1}, "bonds_to_the_slab_Å": {"P–Al": "2.29 to 2.86", "P–Ni": "2.62"}, "to_the_nearest_other_copy_Å": "3.39 to 3.99", "mean_bader_charge_e": -1.9, "work_function_eV": 5.08, "largest_move_of_a_slab_atom_Å": 0.3, "the_last_copy_is_bonded": "P to 4 Al", "the_last_copy's_wavenumbers_cm-1": "214 232 283", "structure_Å": "P -3.17 6.46 1.51; P 6.65 3.28 1.38; P 4.98 8.35 1.51; P 1.47 10.23 1.54; P 3.50 2.01 1.54; P 0.18 4.22 1.51"}}, {"copies": 8, "per_nm²": 6.6, "each_further_copy_eV": {"rev-vdW-DF2": 0.01, "r²SCAN+rVV10": 0.19, "optB88-vdW": 0.02, "RPBE": 0.39, "range": "0.38 eV, 249% of their mean size (0.18 eV without RPBE)", "signs": "too near zero to tell"}, "mean_of_all_copies_eV": {"rev-vdW-DF2": -1.25, "r²SCAN+rVV10": -1.31, "optB88-vdW": -1.25, "RPBE": -0.94}, "in_rev-vdW-DF2": {"copies_by_their_bonds": {"P to 4 Al": 4, "P to 3 Al": 2, "P to 4 Al and 1 Ni": 2}, "bonds_to_the_slab_Å": {"P–Al": "2.30 to 2.80", "P–Ni": "2.56 to 2.65"}, "to_the_nearest_other_copy_Å": "2.28 to 3.69", "contacts_of_bonding_length_between_copies": {"P–P": 1}, "mean_bader_charge_e": -1.66, "work_function_eV": 5.26, "largest_move_of_a_slab_atom_Å": 0.7, "the_last_copy_is_bonded": "P to 3 Al", "the_last_copy's_wavenumbers_cm-1": "170 223 300", "structure_Å": "P 0.20 4.03 1.53; P 4.72 7.85 1.76; P 8.35 6.01 1.57; P 7.18 0.27 1.53; P -3.97 9.39 1.44; P -0.25 7.41 1.39; P 3.66 2.27 1.51; P 3.59 5.88 1.94"}}, {"copies": 10, "per_nm²": 8.3, "each_further_copy_eV": {"rev-vdW-DF2": -0.14, "r²SCAN+rVV10": -0.1, "optB88-vdW": -0.08, "RPBE": 0.25, "range": "0.39 eV, 274% of their mean size (0.06 eV without RPBE)", "signs": "differ, but only by RPBE's"}, "mean_of_all_copies_eV": {"rev-vdW-DF2": -1.03, "r²SCAN+rVV10": -1.07, "optB88-vdW": -1.02, "RPBE": -0.7}, "in_rev-vdW-DF2": {"copies_by_their_bonds": {"P to 4 Al": 3, "P to 4 Al and 1 Ni": 3, "P to 3 Al": 2, "P to 2 Al": 2}, "bonds_to_the_slab_Å": {"P–Al": "2.32 to 2.76", "P–Ni": "2.62 to 2.73"}, "to_the_nearest_other_copy_Å": "2.25 to 3.62", "contacts_of_bonding_length_between_copies": {"P–P": 3}, "mean_bader_charge_e": -1.41, "work_function_eV": 5.18, "largest_move_of_a_slab_atom_Å": 0.59, "the_last_copy_is_bonded": "P to 2 Al", "the_last_copy's_wavenumbers_cm-1": "194 256 288", "structure_Å": "P 0.32 4.12 1.51; P 4.93 7.83 1.82; P 8.01 5.99 1.82; P 6.93 0.16 1.51; P 10.06 0.91 1.40; P -3.77 9.38 1.48; P -0.52 7.22 1.40; P 3.68 2.24 1.47; P 6.36 4.53 2.30; P 4.42 5.69 2.30"}}, {"copies": 13, "per_nm²": 10.8, "each_further_copy_eV": {"rev-vdW-DF2": -0.02, "r²SCAN+rVV10": 0.2, "optB88-vdW": -0.03, "RPBE": 0.35, "range": "0.38 eV, 253% of their mean size (0.23 eV without RPBE)", "signs": "too near zero to tell"}, "mean_of_all_copies_eV": {"rev-vdW-DF2": -0.8, "r²SCAN+rVV10": -0.77, "optB88-vdW": -0.79, "RPBE": -0.46}, "in_rev-vdW-DF2": {"copies_by_their_bonds": {"P to 1 Al": 7, "P to 4 Al": 4, "P to 2 Al": 2}, "bonds_to_the_slab_Å": {"P–Al": "2.33 to 2.67"}, "to_the_nearest_other_copy_Å": "2.19 to 3.39", "contacts_of_bonding_length_between_copies": {"P–P": 10}, "mean_bader_charge_e": -0.86, "work_function_eV": 5.28, "largest_move_of_a_slab_atom_Å": 0.5, "the_last_copy_is_bonded": "P to 4 Al", "the_last_copy's_wavenumbers_cm-1": "211 280 340", "structure_Å": "P -0.78 2.51 2.55; P -2.18 5.55 2.28; P 6.82 3.89 2.38; P 0.47 4.05 1.46; P 0.45 0.72 2.32; P 7.20 0.28 1.49; P 7.38 6.03 2.17; P 4.60 4.20 2.41; P 4.83 8.28 1.50; P -1.51 7.66 2.47; P 2.63 0.63 2.58; P 0.67 7.51 2.16; P 3.82 2.27 1.55"}}, {"copies": 15, "per_nm²": 12.4, "each_further_copy_eV": {"rev-vdW-DF2": 0.1, "r²SCAN+rVV10": 0.27, "optB88-vdW": 0.14, "RPBE": 0.51, "range": "0.41 eV, 161% of their mean size (0.17 eV without RPBE)", "signs": "agree"}, "mean_of_all_copies_eV": {"rev-vdW-DF2": -0.68, "r²SCAN+rVV10": -0.63, "optB88-vdW": -0.67, "RPBE": -0.33}, "in_rev-vdW-DF2": {"copies_by_their_bonds": {"P to 1 Al": 7, "P to 2 Al": 5, "P to 4 Al": 3}, "bonds_to_the_slab_Å": {"P–Al": "2.32 to 2.97"}, "to_the_nearest_other_copy_Å": "2.19 to 2.35", "contacts_of_bonding_length_between_copies": {"P–P": 14}, "mean_bader_charge_e": -0.68, "work_function_eV": 5.16, "largest_move_of_a_slab_atom_Å": 0.47, "the_last_copy_is_bonded": "P to 2 Al", "the_last_copy's_wavenumbers_cm-1": "189 292 330", "structure_Å": "P -1.00 2.55 2.54; P -2.11 6.54 1.98; P 7.24 4.71 2.51; P 0.15 4.22 1.42; P 0.00 0.61 2.38; P 7.18 0.16 1.47; P 7.44 6.96 2.40; P 2.66 8.80 2.77; P 5.02 4.58 2.45; P 4.57 8.18 1.66; P -0.67 8.23 2.40; P 2.20 0.39 2.63; P 2.68 2.49 2.23; P 1.29 7.07 2.45; P 4.86 2.37 2.21"}}, {"copies": 16, "per_nm²": 13.2, "each_further_copy_eV": {"rev-vdW-DF2": 0.13, "r²SCAN+rVV10": 0.22, "optB88-vdW": 0.16, "RPBE": 0.5, "range": "0.37 eV, 147% of their mean size (0.09 eV without RPBE)", "signs": "agree"}, "mean_of_all_copies_eV": {"rev-vdW-DF2": -0.63, "r²SCAN+rVV10": -0.58, "optB88-vdW": -0.62, "RPBE": -0.28}, "in_rev-vdW-DF2": {"copies_by_their_bonds": {"P to 1 Al": 8, "P to 4 Al": 4, "P to 2 Al": 3, "no bond to the slab": 1}, "bonds_to_the_slab_Å": {"P–Al": "2.37 to 2.90"}, "to_the_nearest_other_copy_Å": "2.17 to 2.46", "contacts_of_bonding_length_between_copies": {"P–P": 15}, "mean_bader_charge_e": -0.71, "work_function_eV": 5.18, "largest_move_of_a_slab_atom_Å": 0.49, "the_last_copy_is_bonded": "P to 4 Al", "the_last_copy's_wavenumbers_cm-1": "186 228 247", "structure_Å": "P 1.58 6.79 2.52; P 4.77 8.39 1.41; P 8.85 2.69 2.39; P 0.19 0.80 2.36; P 6.10 4.48 2.49; P 4.03 5.26 2.38; P -0.78 2.72 2.95; P 3.69 2.22 1.46; P -2.17 5.72 2.28; P 2.36 0.70 2.61; P 7.38 6.26 2.05; P 0.39 4.09 1.38; P 0.34 8.58 2.83; P -1.83 7.99 2.54; P 3.67 7.33 3.17; P 6.99 0.07 1.57"}}], "denser_layers": "With 17 copies PET-MAD's relaxations left no such layer: a copy rose out of contact with the slab (32 starts). DFT didn't try that count. So the last row is where the search ended, and a real layer may saturate before or after it.", "whether_the_methods_agree_on_further_copies": {"margin_eV": 0.05, "on_each_member's_sign": {"agree": 5, "disagree": 2, "too_close_to_tell": 2}, "on_each_pair's_order": {"agree": 30, "disagree": 0, "too_close_to_tell": 6}}, "run_times": ["a search for a fragment's layers with the learned potential PET-MAD (110 atoms): 2,248 s on 16 vCPUs (AMD EPYC).", "anneals by molecular dynamics, and relaxations with a learned potential, and not DFT, 9 runs (91 to 106 atoms): 91 to 127 s each on one shared H100.", "relaxations with a learned potential, and not DFT, 9 runs (91 to 106 atoms): 1 to 2 s each on one shared H100.", "rev-vdW-DF2 relaxation of a slab in our DFT code, 30 runs (90 to 106 atoms): 31 to 457 s each on 16 vCPUs (AMD EPYC, Intel Xeon).", "rev-vdW-DF2 single point on a slab in our DFT code, with a search for lower electronic states, 11 runs (90 to 106 atoms): 43 to 694 s each on 16 vCPUs (AMD EPYC, Intel Xeon).", "r²SCAN+rVV10 single point on a slab in our DFT code, with a search for lower electronic states, 10 runs (90 to 106 atoms): 135 to 486 s each on 16 vCPUs (AMD EPYC, Intel Xeon).", "optB88-vdW single point on a slab in our DFT code, with a search for lower electronic states, 10 runs (90 to 106 atoms): 32 to 160 s each on 16 vCPUs (AMD EPYC, Intel Xeon).", "RPBE single point on a slab in our DFT code, with a search for lower electronic states, 10 runs (90 to 106 atoms): 31 to 121 s each on 16 vCPUs (AMD EPYC, Intel Xeon).", "rev-vdW-DF2 force constants of an adsorbate by finite differences in our DFT code, 9 runs (91 to 106 atoms): 82 to 210 s each on 16 vCPUs (AMD EPYC, Intel Xeon)."]}